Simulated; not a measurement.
{"property": "core-level binding energies and their shifts (XPS)", "molecule": "Nb(OEt)5", "molecule_name": "pentaethoxoniobium", "structure_from": "One conformer of a single free molecule, which r²SCAN+rVV10 in our DFT code relaxed from the learned potential OrbMol's. Some such vapours are largely dimers, and some of these compounds may never have been made.", "series": ["Core levels of compounds of Nb, as free molecules, changing the ligands"], "definition": "A binding energy is the energy that takes one electron out of that atom's core shell, with the other electrons relaxed and the nuclei held, as in the main line of an X-ray photoelectron spectrum (XPS). It counts from the vacuum level. A shift is this line less the other, so that a positive one is a higher binding energy. Its initial-state part is the change in the depth of the shell's Kohn–Sham level without a hole, and its final-state part is the rest, which is negative where the hole is better screened. Satellites, multiplets and vibrations are left out.", "method": "Plane-wave PAW DFT in VASP 6.6.1, in r²SCAN, HSE06, RPBE and PBEsol, all on that one structure, with a cutoff of 450 eV, real-space projectors, Gaussian smearing of 0.05 eV and a cube 21 Å wide, with the Coulomb kernel cut off. The PAW files are Nb_sv, C, O and H. Each energy is the difference of two self-consistent total energies, with and without the hole (ΔSCF). The hole is spherical and has no spin, and the rest of the core is frozen. The runs have no spin. The electron leaves the molecule. With a hole the bands' fillings are held, with few or no empty bands, so VASP's warnings of too few bands and of their order are expected. The energy is minimised until a step gains under 3 meV, or for at most 40 steps (twice, if those still gain over 30), in PBEsol from the ground state's orbitals, and then in each other functional from the last one's. That aims at the state which grows out of the ground state, though where the hole pulls an empty level down, electrons can drift into it. Charges are Bader's, from critic2, and count the hole's own. They're only a rough guide to a shift, since a hole makes its atom's basin swell, and the border between two atoms of one element moves easily.", "scale": "The calculation gives only differences, so each functional is made to match one measured line of each element, which no shift depends on: Nb 3d5/2 at 202.3 eV from the Fermi level in niobium (as given by the X-Ray Data Booklet), with HSE06 made to match r²SCAN on NbCl5 gas instead; C 1s at 290.84 eV in CH4 gas (as given by Wang and Chong, 2025); O 1s at 539.9 eV in H2O gas (as given by Ozaki et al., 2016). ", "known_errors": "Our lab check was on free molecules. r²SCAN missed 90 measured shifts between two gases or two atoms of one by 0.14 eV on average, or 7% of their mean size (HSE06 by 0.16 eV, RPBE by 0.21 eV and PBEsol by 0.17 eV), and by 0.8 at most, and had the right sign in 86 of the 86 of 0.2 eV or more. That met our own marks. It didn't cover all of this molecule's elements. A transition metal's own line in a compound is less sure: r²SCAN missed 6 measured shifts of Ti, Cr, Fe and Co between gases by 0.45 eV on average, or 18% (HSE06 by 0.30 eV). The scale of Nb is set in a metallic crystal, and carries over to other materials less well. On such scales r²SCAN's binding energies of gases were off from measurements by -0.1 to +0.1 eV for Sn, -1.2 to -0.3 eV for Ti, -1.1 to -0.3 eV for Cr, +0.3 to +0.4 eV for Fe and +0.2 to +0.9 eV for Co (at most 0.3%), and no other element was tested. A distance between such a line and another element's has that error too, and shifts between like compounds should be surer. On the molecules by which we chose the PAW files, r²SCAN's shifts differed on average from those of all-electron PySCF, whose whole core relaxes, by 0.12 eV for Nb (5%; 2 molecules; 0.08 eV in the final-state part alone), 0.05 eV for C (1%; 10 molecules; 0.03 eV in the final-state part alone) and 0.03 eV for O (2%; 8 molecules; 0.05 eV in the final-state part alone). A line also depends on its structure: bonds 0.02 Å shorter moved one molecule's Hf 4f by 0.22 eV.", "lines": [{"line": "Nb 3d5/2", "atom": "Nb1", "which_is": "Nb bonded to 5 O", "atoms_like_it_with_itself": 1, "bond_lengths_ang": {"O": [1.9, 1.91, 1.92, 1.92, 1.93]}, "binding_energy_eV": {"r²SCAN": 212.08, "HSE06": 212.22, "RPBE": 211.63, "PBEsol": 211.58}, "shifts": [{"from": "free NbCl5's Nb bonded to 5 Cl", "eV": {"r²SCAN": -2.64, "HSE06": -2.5, "RPBE": -2.55, "PBEsol": -2.55}, "initial-state_part_in_r²SCAN_eV": -2.76, "final-state_part_in_r²SCAN_eV": 0.12}], "in_r²SCAN": {"bader_charge_without_and_with_the_hole_e": [2.76, 2.58]}}, {"line": "C 1s", "atom": "C2", "which_is": "C bonded to 3 H and C", "atoms_like_it_with_itself": 5, "bond_lengths_ang": {"H": [1.09, 1.09, 1.09], "C": [1.52]}, "binding_energy_eV": {"r²SCAN": 290.31, "HSE06": 290.33, "RPBE": 290.25, "PBEsol": 290.32}, "shifts": [{"from": "free CH4's C bonded to 4 H", "eV": {"r²SCAN": -0.53, "HSE06": -0.51, "RPBE": -0.59, "PBEsol": -0.52}, "initial-state_part_in_r²SCAN_eV": 0.25, "final-state_part_in_r²SCAN_eV": -0.78}], "in_r²SCAN": {"bader_charge_without_and_with_the_hole_e": [0.02, -1.1], "range_of_the_like_atoms'_initial-state_shifts_from_this_one_eV": [-0.09, 0.05]}}, {"line": "C 1s", "atom": "C3", "which_is": "C bonded to 2 H, O and C", "atoms_like_it_with_itself": 5, "bond_lengths_ang": {"H": [1.1, 1.1], "O": [1.4], "C": [1.52]}, "binding_energy_eV": {"r²SCAN": 291.63, "HSE06": 291.69, "RPBE": 291.51, "PBEsol": 291.63}, "shifts": [{"from": "free CH4's C bonded to 4 H", "eV": {"r²SCAN": 0.79, "HSE06": 0.85, "RPBE": 0.67, "PBEsol": 0.79}, "initial-state_part_in_r²SCAN_eV": 1.8, "final-state_part_in_r²SCAN_eV": -1.01}], "in_r²SCAN": {"bader_charge_without_and_with_the_hole_e": [0.55, -0.55], "range_of_the_like_atoms'_initial-state_shifts_from_this_one_eV": [-0.07, 0.02]}}, {"line": "O 1s", "atom": "O4", "which_is": "O bonded to C and Nb", "atoms_like_it_with_itself": 5, "bond_lengths_ang": {"C": [1.4], "Nb": [1.91]}, "binding_energy_eV": {"r²SCAN": 536.47, "HSE06": 536.48, "RPBE": 536.35, "PBEsol": 536.61}, "shifts": [{"from": "free H2O's O bonded to 2 H", "eV": {"r²SCAN": -3.43, "HSE06": -3.42, "RPBE": -3.55, "PBEsol": -3.3}, "initial-state_part_in_r²SCAN_eV": -0.51, "final-state_part_in_r²SCAN_eV": -2.92}], "in_r²SCAN": {"bader_charge_without_and_with_the_hole_e": [-1.15, -0.7], "range_of_the_like_atoms'_initial-state_shifts_from_this_one_eV": [-0.07, 0.13]}}], "agreement_of_the_functionals": {"shifts_whose_sign_they_agree_on": 4, "shifts_whose_sign_they_disagree_on": 0, "their_mean_span": "0.16 eV, or 9% of the shifts' mean size"}, "structure": {"about": "In Å. The atoms with lines are numbered.", "atoms": ["Nb1 0.00 0.00 0.00", "C2 -1.31 0.84 3.48", "C3 -1.74 2.37 -1.15", "O4 -0.87 1.27 -1.13", "C -3.68 -0.67 -0.11", "C -2.61 -1.16 -1.06", "O -1.37 -1.30 -0.38", "H -4.64 -0.58 -0.63", "H -3.80 -1.36 0.72", "H -3.42 0.31 0.29", "H -2.87 -2.14 -1.46", "H -2.49 -0.47 -1.90", "C 1.21 -3.48 2.05", "C 0.20 -2.35 2.10", "O 0.61 -1.28 1.30", "H 2.18 -3.13 2.41", "H 1.33 -3.83 1.03", "H 0.89 -4.31 2.67", "H 0.07 -2.01 3.14", "H -0.78 -2.70 1.74", "C -0.02 1.22 2.80", "O -0.20 1.31 1.40", "H -2.09 1.57 3.26", "H -1.65 -0.14 3.13", "H -1.18 0.79 4.56", "H 0.77 0.49 3.03", "H 0.32 2.20 3.15", "C 2.37 -2.23 -1.82", "C 2.70 -1.03 -0.96", "O 1.64 -0.09 -0.96", "H 1.48 -2.73 -1.44", "H 2.17 -1.92 -2.85", "H 3.19 -2.94 -1.82", "H 2.89 -1.34 0.07", "H 3.59 -0.52 -1.33", "C -1.21 3.45 -2.06", "H -1.89 4.31 -2.08", "H -0.23 3.79 -1.72", "H -1.10 3.08 -3.08", "H -2.73 2.04 -1.49", "H -1.84 2.75 -0.12"]}, "run_times": ["the ground state of a molecule in VASP, in PBEsol and then RPBE and then r²SCAN and then HSE06 (41 atoms): 909 s on 16 vCPUs (AMD EPYC).", "a core hole of a molecule in VASP, in PBEsol and then RPBE and then r²SCAN and then HSE06, 4 runs (41 atoms): 521 to 823 s each on 16 vCPUs (AMD EPYC, Intel Xeon)."]}